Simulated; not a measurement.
{"formula": "Sc4NiC2Bi", "space_group": "P-6m2", "property": "plasma frequency and Fermi velocity", "method": {"name": "r²SCAN", "program": "The DFT code and BoltzTraP2 26.3.1", "known_error": "In our tests on 28 metals, its plasma frequencies missed the measured ones by 13% in the median and were mostly too high, most of all in the magnets Fe and FeSn, at 1.7 and 2.6 times the measured."}, "notes": ["BoltzTraP2 interpolated the bands from 840 irreducible k-points. The sums over the Fermi surface are at 300 K, without spin–orbit coupling. The plasma frequency is Drude's, unscreened. All electrons are taken to have one mean free path λ, which isn't calculated. Correlations that make electrons heavier are left out."], "structure": {"cell": {"a": 3.405, "c": 13.514}, "sites": [["Sc", "2g", 0, 0, 0.3125], ["Sc", "2h", "1/3", "2/3", 0.1343], ["Ni", "1a", 0, 0, 0], ["C", "2i", "2/3", "1/3", 0.2295], ["Bi", "1d", "1/3", "2/3", 0.5]], "relaxed_in": "r²SCAN", "starting_structure": "a calculated one from the Open Quantum Materials Database"}, "values": {"plasma_frequency_eV": 3.62, "rms_fermi_velocity_1e5_m_per_s": 4.99, "resistivity_times_mean_free_path_1e-16_ohm_m2": 24.7, "lowest_plasma_frequency_eV": 0.8, "highest_plasma_frequency_eV": 4.4, "resistivity_times_mean_free_path_along_best_axis_1e-16_ohm_m2": 17.1, "resistivity_times_mean_free_path_along_worst_axis_1e-16_ohm_m2": 204}, "ground_state": {"method": "r²SCAN", "program": "dft", "energy_above_hull_meV_per_atom": 112, "magnetic_order": "none"}, "notes_on_the_results": {"notes": ["The plasma frequency is 4.40 eV in the ab plane and 0.80 along c, with a root mean square of 3.62. On their own k-mesh, these sums have 0.34 states per eV and atom at the Fermi level.", "The resistivity times λ is 17.1 × 10⁻¹⁶ Ω m² in the ab plane and 204 along c, with a harmonic mean of 24.7."]}, "run_times": {"this_property": ["r²SCAN single point with band energies, 2 runs (8 atoms, 432 k-points): 18 s (bands at 72 k-points) and 22 s (bands at 120 k-points) on 4 vCPUs (AMD EPYC).", "r²SCAN single point with band energies, 5 runs (8 atoms, 432 k-points): from 15 s (bands at 320 k-points) to 22 s (bands at 840 k-points) on 16 vCPUs, summing to 87 s.", "BoltzTraP2, band interpolation and Boltzmann transport, 4 runs (8 atoms, 4 bands): from 9 s (72 irreducible k-points) to 13 s (840 irreducible k-points) on 4 vCPUs (Intel Xeon), summing to 41 s.", "Together these used 29 vCPU-minutes."]}}